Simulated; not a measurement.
{"formula": "TlBiSnTe3", "space_group": "P2_1/m", "property": "relaxed structure and formation energy", "method": {"name": "r²SCAN+rVV10", "program": "dft"}, "notes": ["A learned potential took the relaxation's first steps, and DFT finished it. No distortion of lower symmetry was looked for, except any that an order of spins or orbitals brings, so the crystal may be unstable against one.", "The values with spin–orbit coupling rest on a further run, with no atom moved. All the others leave it out. In our tests on four compounds of Pb, formation energies lay 0.12 eV per atom below measured enthalpies on average without the coupling, and 0.03 below with it.", "The hull is built from a list of measured and predicted phases of these elements, in the same method. Most of those were relaxed by a learned potential and then loosely by DFT, which in a few left the potential's cell as it was.", "Without spin–orbit coupling, which lowers free atoms of Tl, Pb, Bi and Po, the cohesive energy is too high.", "A label such as Te1 counts that element's sites, in the structure's order.", "Our list of phases has no other structure of this formula, so none was compared.", "Its two gaps alone don't show whether spin–orbit coupling has inverted the bands.", "Without spin–orbit coupling, the gap in r²SCAN+rVV10 of a compound of Pb, Bi or Po can be far wider than the real one, as it is in PbTe and Bi₂Te₃.", "With spin–orbit coupling a gap in r²SCAN+rVV10 is usually too narrow, unless the bands are inverted, so it needn't be nearer the real one than the gap without."], "caution": "Some of these results are doubtful; see the notes after them.", "values": {"formation_energy_eV_per_atom": -0.282, "energy_above_hull_meV_per_atom": 43, "cohesive_energy_eV_per_atom": 2.93, "band_gap_eV": 0.51, "gap_is_direct": false, "least_direct_gap_eV": 0.63, "density_g_per_cm3": 7.3, "volume_Å3_per_atom": 34.7, "magnetic_order": "none", "formation_energy_with_spin_orbit_eV_per_atom": -0.221, "band_gap_with_spin_orbit_eV": 0.06, "least_direct_gap_with_spin_orbit_eV": 0.19, "dimensions_of_bonding": 3, "is_polar": false, "nearest_neighbours_Å": {"Sn–Te": 2.95, "Bi–Te": 3.07, "Tl–Te": 3.36}, "neighbours": {"Tl": "7 Te at 3.36 to 4.01 Å and 1 Sn at 3.44 Å", "Bi": "6 Te at 3.07 to 3.17 Å [BiTe₆ octahedron]", "Sn": "3 Te (2 at 2.95 and 1 at 2.96 Å), 2 Sn at 3.24 Å and 1 Tl at 3.44 Å", "Te1": "1 Sn at 2.96 Å, 2 Bi at 3.17 Å and 3 Tl (2 at 3.47 and 1 at 3.64 Å)", "Te2": "3 Bi (1 at 3.07 and 2 at 3.10 Å) and 2 Tl at 3.36 Å", "Te3": "2 Sn at 2.95 Å, 1 Bi at 3.15 Å and 2 Tl at 4.01 Å"}, "lowest_mixture_of_other_formulas": [{"formula": "TlBiTe2", "space_group": "R-3m", "share_of_atoms": 0.667, "formation_energy_eV_per_atom": -0.345, "structure_is_from": "the Materials Project"}, {"formula": "SnTe", "space_group": "Fm-3m", "share_of_atoms": 0.333, "formation_energy_eV_per_atom": -0.283, "structure_is_from": "the Materials Project"}], "energy_above_that_mixture_meV_per_atom": 43}, "structure": {"cell": {"a": 9.629, "b": 4.401, "c": 9.994, "beta": 100.5}, "sites": [["Tl", "2e", 0.1609, 0.25, 0.1996], ["Bi", "2e", 0.6391, 0.25, 0.1561], ["Sn", "2e", 0.1247, 0.25, 0.5356], ["Te", "2e", 0.1213, 0.25, 0.8308], ["Te", "2e", 0.5877, 0.25, 0.8442], ["Te", "2e", 0.6734, 0.25, 0.4755]], "relaxed_in": "r²SCAN+rVV10", "before_relaxation": {"source": "a calculated one from the Alexandria database", "space_group": "P2_1/m", "cell": {"a": 9.775, "b": 4.455, "c": 10.176, "beta": 100.52}, "sites": [["Tl", "2e", 0.1613, 0.25, 0.1958], ["Bi", "2e", 0.6383, 0.25, 0.1573], ["Sn", "2e", 0.1261, 0.25, 0.5361], ["Te", "2e", 0.1254, 0.25, 0.8295], ["Te", "2e", 0.5888, 0.25, 0.8478], ["Te", "2e", 0.673, 0.25, 0.4745]]}}, "notes_on_the_results": {"notes": ["With a gap as narrow as this crystal's, r²SCAN+rVV10 can put the wrong valley lowest, as it does in Ge.", "Through its 7 Te, Tl shares faces with 2 Tl, edges with 2 Tl, 4 Bi and 1 Sn, and corners with 6 Bi and 5 Sn. Through its 6 Te, Bi shares edges with 4 Tl, 4 Bi and 2 Sn, and corners with 6 Tl. Through its 3 Te, Sn shares edges with 1 Tl and 2 Bi, and corners with 5 Tl and 2 Sn (Sn–Te–Sn 96°).", "The formation energy is relative to hcp Tl, rhombohedral Bi, grey Sn and trigonal Te.", "No moments survive from a start with parallel spins.", "The band gap is indirect, from a point near k = (0.1, 0, 0.1) to a point near k = (0, 0.4, 0). The least direct gap lies at a point near k = (0.13, 0, 0.13). Here k is in the reciprocal axes of the conventional cell."], "on_the_method": {"known_error": "On compounds with a large volume per atom in our tests, it missed measured formation enthalpies by 0.06 eV per atom and volumes by 1.7% on average. Its competing phases and elements may have used any of our builds. Put on one zero, their energies agreed within 0.13 meV per atom in nine of ten, but about one magnetic run in fifty ended in another state."}}, "run_times": {"relaxation_and_ground_state": ["The learned potential PET-MAD, first guess at the structure, which DFT may not use (12 atoms): 11 s on 4 vCPUs (AMD EPYC).", "r²SCAN+rVV10 single point, 2 runs (12 atoms): 24 s (36 k-points) and 28 s (24 k-points, spin-polarised) on 4 vCPUs (Intel Xeon).", "r²SCAN+rVV10 relaxation, 2 runs (12 atoms): 7 s (90 k-points, 4 steps) and 27 s (48 k-points, 9 steps) on 16 vCPUs.", "r²SCAN+rVV10 single point with band energies, 3 runs (12 atoms, 60 k-points): from 6 s (bands at 48 k-points) to 21 s (bands at 114 k-points) on 16 vCPUs, summing to 38 s.", "r²SCAN+rVV10+SOC single point with band energies, 2 runs (12 atoms, 36 k-points): 12 s (bands at 16 k-points) and 13 s (with a search for the band edges over many further k-points) on 16 vCPUs (AMD EPYC).", "Together these used 30 vCPU-minutes."]}}